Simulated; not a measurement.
{"film": "Ir", "face": "Ir(100)", "precursor": "Ir(acac)3", "co_reactants": ["CH3OH"], "abbreviations": {"Hacac": "acetylacetone (enol), C5H8O2", "acac": "acetylacetonate, C5H7O2"}, "about": "A calculated cycle of thermal atomic layer deposition (ALD), in growth on one face of the film itself, so it says nothing of nucleation on another material. Its values are calculated, and use a measurement only where they say so. The precursor and the process may never have been tried, and volatility wasn't calculated. * marks an adsorbed species, (g) a gas and (s) a solid. Formulas show which atoms are joined, and no multiple bonds.", "caveat": "In rev-vdW-DF2's tests of this slab with Cl, CO and an adatom, a finer k-mesh than the energies' moved an energy of adsorption by up to 0.009 eV (0.5%), a wider cell (where the site was the same) by 0.02 eV (0.9%), and more held layers by 0.06 eV (3.3%), where the percentages are of those energies' mean size. This face is as it was cut. A real clean Ir(100) takes on a denser, nearly hexagonal top layer, which many adsorbates undo, and which wasn't calculated.", "series": ["Thermal ALD on Ir(100) with CH3OH, in which the metal's precursor changes", "Thermal ALD on Ir(100) from Ir(acac)3, in which the co-reactant changes", "Thermal ALD from Ir(acac)3 and CH3OH, in which the film or its face changes"], "conditions": "Ir(acac)3 at 10 Pa for 2 s, then CH3OH at 100 Pa for 10 s, each followed by 5 s in vacuum.", "method": {"slab": "The slab was cut from the crystal at rev-vdW-DF2's lattice (a = 3.859 Å), and is 7.7 Å thick, with its lowest 60% of atoms held. In rev-vdW-DF2 its surface energy is 22% above that of the lowest face that was tried, (111).", "dft": "Plane-wave PAW DFT in our DFT code. Each adsorbed fragment and each step was calculated alone on a slab about 11 to 14 Å wide. Learned potentials proposed poses and paths, and rev-vdW-DF2 gave the structures and the adsorbates' harmonic vibrations. r²SCAN+rVV10, optB88-vdW and RPBE are single points on those. optB88-vdW is close kin to rev-vdW-DF2, so their agreement shows little. RPBE has no dispersion, and can leave a molecule unbound on those structures, which acts as a false barrier to its landing, so its kinetics means little for bulky precursors.", "network": "The steps were listed by rule: the loss of each ligand, the scissions of small fragments, chosen transfers of H and of ligands, and the ways to volatile products. A step outside that list may be faster. A metal complex or silane that any of our cycles doses is taken only in the pose in which it lands, even where a step makes it on the face. Some have a form that is lower by 0.2 to about 2 eV, so such a step can be far too slow. A larger ligand breaks down only by the one or two routes that a rough search with the learned potential PET-MAD found easiest, and takes H in one order. That choice matters: for one Ru precursor, adding other cycles' carbon fragments cut the growth 7 to 600 times, and the precursor's own deposition thousands of times.", "rates": "Harmonic transition-state theory, on the adsorbates' own modes less a saddle's lowest, with those under 50 cm⁻¹ raised to that, and ideal gases with their full entropy. There's no tunnelling, and equivalent paths count once. Diffusion and a molecule's landing in its adsorbed state are assumed to have no barrier. An atom joins or leaves a solid, with no barrier, as a bare adatom. On a flat face a lone one usually lies well above the solid, so the last ligand may leave more easily at a real step or island. A metal atom can also do so with one of the face's O, as at a kink, and in a further run with one halogen. Either can give etching, which may or may not be real. Where DFT's layers of a compound film's own elements, or of Al or Zn, gather into islands, atoms also pass straight between those and the solids, which can speed etching as well as growth, though a step's values are a lone adatom's. Other atoms first have to leave theirs.", "simulation": "Our own mean-field rate equations, with 15 sites a nm² and nothing fitted to measurements, ran from the clean face for up to 100 cycles. Residues can go on building up for thousands, so even a growth that isn't marked as still changing may later fall, or stop. By-products never return, one with a metal, Si or B but no C or H leaves no faster than its vapour pressure in that functional allows (where it isn't also a reactant, and the calculated solids and 100 Pa of O2 can make it up; RPBE's is often many powers of ten above the others', and can give false etching), and the face keeps its structure. In a cycle, residues stay on top and block the face, and a solid that their chemical potentials favour is only noted. The precursor was also run by itself, on the steps that all its cycles on this face share, and once more with its metal's carbides, nitrides, oxides and phosphides free to grow and one atomic layer of the film within reach. Any carbon of its own can also become graphite, with no barrier, in a third such run, and in no other. In those three its own O, and its N except on a nitride, are crowded as its other fragments are. No other solid has a surface of its own, so the model can miss the growth of an oxide that ends a real window. The cycles ended sooner only where they repeated exactly, or were very slow to integrate. Any others are marked as still changing if their deposit varied by over 5% plus 0.005 atoms a nm² in the last 30, unless they swing. A swing's mean can depend on the time steps. Bare foreign adatoms that are under 1e-20 a site name no solid, unless the face also holds islands of them, or bare carbon chains.", "crowding": "A fragment's binding weakens as in DFT's layers of it, or of one with the same two or more atoms other than H, and steeply beyond the densest, which a small cell can make too sharp for a large ligand. Any other, and NH3, is raised by the layer's spreading pressure times its van der Waals footprint, and if it's volatile by at most its binding. Any attraction in DFT's layers is left out, unless single atoms gather into islands. A gas with a calculated vapour pressure counts as volatile above 1e-4 Pa, a sharp switch that can itself start or stop the growth. Only this cycle's own layers lend their curves, so another cycle on this face may crowd the same fragment differently. A molecule that may lie on top of the layer takes almost no room, so one that evaporates slowly can pile up past a layer. A metal complex's saddle is raised as its reactants are, and any other by the mean of its two sides. There are no hydrogen bonds between unlike species, so NH3 and H2O are hindered too much. In 5678 of our rev-vdW-DF2 calculations of a fragment or a saddle in a layer of another, made after this rule was chosen, the mean rise was 0.52 eV, and 0.80 eV by this rule, whose mean error was 0.50 eV (77% of the rises' mean size). 40% of those layers were of O, CO, Cl or F, and 75% on pure metals. A full layer can jam, since a step's products need their whole size in it, which can give a false lack of growth. Growth can be very sensitive to those sizes: making one residue 7% smaller cut one cycle's a hundredfold, and giving fragments that differ only in H their own sizes, in place of one, moved some onsets by over 200 K, in several functionals alike. The model also assumes that H crowds only H, that bare metal atoms crowd only each other, that a co-reactant's own O, N, halogen, Si, B, Al or Zn species crowd only each other (but for O beside a halide or oxide precursor), and that all the rest crowd each other. In DFT's layers those groups do crowd each other. The assumption stands in for a real layer's defects and for reactions on top of it, so the groups' amounts can add up to more than a real face holds. One further run has a single group. Where a layer was calculated in two cells, and its lone fragment binds more strongly in the wider one than in the narrower, that gain is left out, as is any smaller repulsion."}, "checks_against_measurements": ["This model missed our pass mark against published processes (70% of each outcome right, and temperatures within 50 K, better than guessing their median and 75% in order). So did an earlier version, whose cases guided its changes. It ran at its own doses, on flat faces, and is fitted to no case, but wasn't built blind to any. Growth counted, self-limited or not, at any temperature that the paper tried, unless one foreign solid stayed favoured. The figures are rev-vdW-DF2's. Its new cases are too few for a pass. Of 6 processes that grew the metal, it grew it in 3, but all of those are just old cases with one more dose. In 6 that grew an oxide or a nitride, it grew no metal, but nothing else either. For 7 precursors, its temperatures of decomposition were a mean 219 K from the published ones (42% of the absolute temperature; +162 K with its sign), or 120 K (23%; +40 K) if their carbon can become graphite, against 85 K for guessing their median. Many of the published ones are only upper bounds, and one is disputed. On the old cases, which are no test of the changes, it grew the metal in 19 of the 24 that did (RPBE in 4, and rev-vdW-DF2 in 2 if every adsorbate crowds every other), and wrongly in 3 of the 11 that didn't. It was off by 78 K (16%; +58 K) in 18 lowest reported temperatures of growth, against 47 K for guessing, and by 267 K (50%; +255 K) in 8 of decomposition, or 126 K (24%; +37 K) with graphite, against 86 K. Temperatures outside 50 to 650 °C count as those ends, and without graphite 9 of the 15 precursors didn't decompose below 650 °C. Most of the processes that grew the metal burn the ligands of Ru, Rh or Ir, and none confirms the model's growth from a chloride, or of a silicide or an aluminide.", "The model also missed our pass mark on published processes for Co, Cu, Ni, Pt, W and four nitrides, with no silicide or aluminide among them. They were listed beforehand, but the model was then changed after runs on closely related cycles, and a few weren't calculated. In rev-vdW-DF2 it grew the metal in 13 of 15 that did (7 if every adsorbate crowds every other, and 4 in RPBE), though two of those were only a Cu precursor's own decomposition. The count stayed at 13 until more of nitrogen's steps were added, which made it 14, but that came after these results had been seen, so the gain is no test. It grew the metal in just 2 of 12 more that had been set aside as poorer tests. It grew a conducting nitride in 2 of 10 that did, and only from 450 °C. Of 28 that gave an oxide, another nitride or nothing, it wrongly grew the conductor in 11 (4 with that crowding), and nothing in 14. With O₂ or O₃ as the only co-reactant, all 12 processes of Co, Cu, Ni and W really gave oxides, but it gave the metal in 7. It was off by a mean 122 K (23% of the absolute temperature; +89 K with its sign) in 11 lowest reported temperatures of growth, most of all on the nitrides, against 79 K for guessing their median. In 11 temperatures of decomposition, many only bounds and none on Cu or Ni, it was off by 264 K (51%; +264 K), or 135 K (26%; +84 K) with graphite, against 66 K. Those figures count as 650 °C the 2 that didn't grow below that, and the 7 that didn't decompose (1 with graphite).", "Against the tabulated enthalpies of 26 whole reactions of 12 precursors (halides, carbonyls and RuO₄), for each molecule of precursor, the mean absolute error was 1.57 eV (47% of the mean size) in rev-vdW-DF2, 1.59 (47%) in r²SCAN+rVV10, 1.94 (57%) in optB88-vdW and 1.76 (52%) in RPBE. Every one was too far uphill in every method, so the methods' spread doesn't show this error. VASP repeated three of them in all but RPBE, and was a further 0.05 to 0.36 eV uphill (2% to 13% of the error). In rev-vdW-DF2, 93 differences between them of over 0.3 eV (5.1 on average) were 15% off, and 95% had the right sign. So rev-vdW-DF2 missed our pass mark (0.5 eV and 15%). For 3 that burn two precursors' ligands, the mean absolute error was 5.53 eV (8.9% of the mean size) in rev-vdW-DF2, 4.46 (7.1%) in r²SCAN+rVV10, 5.67 (9.1%) in optB88-vdW and 4.88 (7.8%) in RPBE. So rev-vdW-DF2 missed our pass mark (the same).", "Against 15 barriers of small molecules on Ru, Rh, Ir and NiAl, derived from measurements (three are those of functionals that match molecular beams, one of them RPBE), the mean absolute error was 0.41 eV (46% of the mean size) in rev-vdW-DF2, 0.50 (55%) in r²SCAN+rVV10, 0.35 (39%) in optB88-vdW and 0.16 (18%) in RPBE. On average rev-vdW-DF2 put the 7 from the gas 0.56 eV (77%) too low, the 5 splittings on the surface 0.29 eV (31%) too low and the 3 recombinations 0.28 eV (22%) too high. In rev-vdW-DF2, 29 differences between them of over 0.2 eV (0.87 on average) were 58% off, and 86% had the right sign. So rev-vdW-DF2 missed our pass mark (0.2 eV and 25%, with differences under 50% off and 85% right in sign). RPBE met it. Trends between faces are barely tested. No measured case had a halogen, a precursor or a large ligand, or was on Mo or a silicide.", "Against 9 binding energies of H, O and small molecules on Ru, Rh and Ir, derived from measurements, the mean absolute error was 0.33 eV (29% of the mean size) in rev-vdW-DF2, 0.49 (43%) in r²SCAN+rVV10, 0.33 (29%) in optB88-vdW and 0.29 (25%) in RPBE. In rev-vdW-DF2, all of them were too strong. RPBE's error is mostly that of NH₃ and two alkanes, which it binds too weakly or not at all. In rev-vdW-DF2, 7 differences between them of over 0.2 eV (0.61 on average) were 25% off, and 100% had the right sign. So rev-vdW-DF2 missed our pass mark (0.2 eV and 25%, with differences under 50% off and 85% right in sign). Trends between faces are barely tested. No measured case had a halogen, a precursor or a large ligand, or was on Mo or a compound."], "this_network": {"fragments": 65, "steps": {"with a saddle": 88, "with no saddle on their lowest proposed path": 3, "with an estimated top": 2, "dropped, since a fragment of theirs falls apart by itself": 1, "left out for want of a value": 1}, "layers": 11, "left_out": ["C2H5* → CH3* + CH2*"]}, "how_steps_are_given": "Each functional's list is the reaction energy and the barrier (electronic, in eV), and log10 of the rate constant per second at 200, 300 and 400 °C. All are for the bare face, and count from reactants that lie apart, so crowding changes them. A rate is the constant times each reactant's coverage, and a landing's is for one site at its dose's pressure. The bonds and the prefactor are rev-vdW-DF2's, and the prefactor goes with the electronic barrier at 300 °C. The lists of fastest steps rank only scissions, chosen transfers and desorption, and not additions or most other reverse steps, which may be faster.", "cycle": {"simulation": "rev-vdW-DF2's at 400 °C", "outcome": "no growth of Ir, with solid C favoured", "route": "A closed route for one unit of film, which doesn't run at any useful rate. It's pieced together from the commonest steps in any of that simulation's cycles, with a preference for taking up a co-reactant and for ordinary by-products.", "net": {"reaction": "Ir(acac)3(g) + 3/4 CH3OH(g) → Ir(s) + 3 Hacac(g) + 3/4 CO(g)", "electronic energy, and free energy at 200, 300 and 400 °C with each gas at 1 bar, in eV": {"rev-vdW-DF2": [-0.2, -2.17, -2.53, -2.89], "r²SCAN+rVV10": [0.09, -1.88, -2.24, -2.6], "optB88-vdW": [0.11, -1.86, -2.22, -2.58], "RPBE": [-0.8, -2.77, -3.13, -3.49]}, "agreement": "The functionals agree on the sign at 300 °C, where they differ by up to 0.91 eV, or 36% of its mean size.", "by_other_methods": {"about": "Enthalpy at 298 K, partly from measurement. The gases and the solid's free atoms are in each method, in Gaussians, with rev-vdW-DF2's vibrations. The atoms condense by their elements' measured enthalpies of sublimation (CRC Handbook, 2000), and a compound forms from its elements in rev-vdW-DF2. It has no spin–orbit coupling, whose lowering of a heavy atom would put deposition further downhill. No rate or simulation uses it. Against the tabulated enthalpies of 12 reductions of gaseous halides and oxides by H₂, the mean absolute error was 0.46 eV (20% of the mean size) in ωB97M-V, 0.55 (23%) in ωB97M(2) and 0.35 (15%) in CCSD(T). So ωB97M-V missed our pass mark (0.5 eV and 15%). On the 26 reactions by which the slabs' methods were checked, the mean absolute error was 0.72 eV (21% of the mean size) in ωB97M-V, 0.85 (25%) in ωB97M(2) and 0.32 (9.4%) in CCSD(T). On the 3 that burn ligands, the mean absolute error was 1.68 eV (2.7% of the mean size) in ωB97M-V, 1.68 (2.7%) in ωB97M(2) and 0.32 (2.1%) in CCSD(T) (on the 1 that gave a value). No scored case had Rh or Ir.", "enthalpy_at_25_°C_eV": {"ωB97M-V": -0.3, "ωB97M(2)": 0.36}}}, "doses": [{"dose": "Ir(acac)3", "sum": "Ir(acac)3(g) + 3 H* → Ir(s) + 3 Hacac(g)", "steps": [{"step": "Ir(acac)3(g) → Ir(acac)3*", "rev-vdW-DF2": [-3.12, 0.0, 3.6, 3.5, 3.5], "r²SCAN+rVV10": [-3.92, 0.0, 3.6, 3.5, 3.5], "optB88-vdW": [-3.13, 0.0, 3.6, 3.5, 3.5], "RPBE": [0.43, 0.43, -10.4, -9.6, -9.0]}, {"step": "Ir(acac)3* → Ir(CH3C(O)CHC(CH2)O)(acac)2* + H*", "rev-vdW-DF2": [-2.02, 0.67, 7.1, 8.1, 8.8], "r²SCAN+rVV10": [-2.46, 0.62, 7.6, 8.5, 9.2], "optB88-vdW": [-1.78, 0.75, 6.2, 7.4, 8.2], "RPBE": [-0.5, 0.72, 6.5, 7.7, 8.5], "bonds_at_the_saddle": "C–H 1.31 Å", "log10_prefactor": 14.0}, {"step": "Ir(CH3C(O)CHC(CH2)O)(acac)2* → Ir(acac)2* + CH3C(O)CHC(CH2)O*", "rev-vdW-DF2": [-0.87, 1.13, 4.4, 6.4, 7.7], "r²SCAN+rVV10": [-0.88, 1.3, 2.6, 4.9, 6.4], "optB88-vdW": [-0.75, 1.12, 4.5, 6.4, 7.7], "RPBE": [-1.02, 0.52, 10.9, 11.7, 12.2], "bonds_at_the_saddle": "Ir–O 2.79 Å", "log10_prefactor": 16.3}, {"step": "Ir(acac)2* → Ir(acac)* + acac*", "rev-vdW-DF2": [-0.37, 0.77, 4.5, 6.0, 7.0], "r²SCAN+rVV10": [-0.44, 0.76, 4.7, 6.1, 7.1], "optB88-vdW": [-0.29, 0.76, 4.7, 6.1, 7.1], "RPBE": [-0.34, 0.78, 4.5, 6.0, 7.0], "bonds_at_the_saddle": "Ir–O 2.44 Å", "log10_prefactor": 12.8}, {"step": "Ir(acac)* → Ir* + acac*", "note": "Its lowest proposed path had no saddle. Any further barrier is the height of a pose on that path over the lowest one.", "rev-vdW-DF2": [0.09, 0.81, 5.3, 6.9, 8.1], "r²SCAN+rVV10": [0.13, 0.9, 4.4, 6.2, 7.4], "optB88-vdW": [0.08, 0.72, 6.2, 7.7, 8.7], "RPBE": [0.0, 0.65, 7.0, 8.3, 9.3], "log10_prefactor": 14.1}, {"step": "CH3C(O)CHC(CH2)O* + H* → acac*", "rev-vdW-DF2": [0.56, 1.08, 1.7, 3.7, 5.1], "r²SCAN+rVV10": [0.78, 1.16, 0.8, 3.0, 4.5], "optB88-vdW": [0.48, 1.09, 1.5, 3.6, 5.0], "RPBE": [0.16, 1.03, 2.1, 4.1, 5.4], "bonds_at_the_saddle": "C–H 1.34 Å", "log10_prefactor": 13.2}, {"step": "acac* + H* → Hacac*", "times": "3", "rev-vdW-DF2": [0.12, 0.98, 2.9, 4.7, 5.9], "r²SCAN+rVV10": [0.19, 1.1, 1.6, 3.6, 5.0], "optB88-vdW": [0.12, 1.0, 2.7, 4.5, 5.8], "RPBE": [0.16, 1.01, 2.6, 4.5, 5.7], "bonds_at_the_saddle": "O–H 1.33 Å", "log10_prefactor": 13.3}, {"step": "Hacac* → Hacac(g)", "times": "3", "rev-vdW-DF2": [2.25, 2.25, -3.6, 0.5, 3.4], "r²SCAN+rVV10": [2.75, 2.75, -8.9, -3.8, -0.3], "optB88-vdW": [2.19, 2.19, -2.9, 1.1, 3.9], "RPBE": [0.37, 0.37, 13.0, 13.1, 13.1], "log10_prefactor": 20.3}, {"step": "Ir* → Ir(s)", "reaction_energy_eV": {"rev-vdW-DF2": -0.85, "r²SCAN+rVV10": -0.91, "optB88-vdW": -0.74, "RPBE": -0.7}}]}, {"dose": "CH3OH", "sum": "3/4 CH3OH(g) → 3/4 CO(g) + 3 H*", "steps": [{"step": "CH3OH(g) → CH3OH*", "times": "3/4", "rev-vdW-DF2": [-0.76, 0.0, 5.2, 5.1, 5.1], "r²SCAN+rVV10": [-0.93, 0.0, 5.2, 5.1, 5.1], "optB88-vdW": [-0.78, 0.0, 5.2, 5.1, 5.1], "RPBE": [-0.13, 0.0, 2.6, 2.6, 2.7]}, {"step": "CH3OH* → CH3O* + H*", "times": "3/4", "rev-vdW-DF2": [0.49, 9.1, 9.7, 10.1], "r²SCAN+rVV10": [-0.6, 0.49, 9.1, 9.7, 10.1], "optB88-vdW": [-0.45, 0.54, 8.5, 9.2, 9.7], "RPBE": [-0.26, 0.68, 7.1, 8.1, 8.7], "bonds_at_the_saddle": "O–H 1.28 Å", "log10_prefactor": 14.0}, {"step": "CH3O* → HCHO* + H*", "times": "3/4", "rev-vdW-DF2": [-0.38, 0.59, 8.1, 8.9, 9.5], "r²SCAN+rVV10": [-0.54, 0.61, 7.9, 8.8, 9.4], "optB88-vdW": [-0.21, 0.69, 7.1, 8.1, 8.8], "RPBE": [-0.15, 0.61, 7.9, 8.8, 9.4], "bonds_at_the_saddle": "C–H 1.44 Å", "log10_prefactor": 14.1}, {"step": "HCHO* → HCO* + H*", "times": "3/4", "rev-vdW-DF2": [-0.76, 0.0, 13.0, 13.1, 13.1], "r²SCAN+rVV10": [-0.81, 0.0, 13.0, 13.1, 13.1], "optB88-vdW": [-0.75, 0.01, 13.0, 13.1, 13.1], "RPBE": [-0.74, 0.0, 13.0, 13.1, 13.1], "bonds_at_the_saddle": "C–H 1.35 Å", "log10_prefactor": 13.1}, {"step": "HCO* → CO* + H*", "times": "3/4", "rev-vdW-DF2": [-0.87, 0.71, 7.1, 8.4, 9.3], "r²SCAN+rVV10": [-0.95, 0.84, 5.7, 7.2, 8.3], "optB88-vdW": [-0.91, 0.65, 7.7, 8.9, 9.7], "RPBE": [-1.19, 0.41, 10.3, 11.0, 11.5], "bonds_at_the_saddle": "C–H 1.17 Å", "log10_prefactor": 14.6}, {"step": "CO* → CO(g)", "times": "3/4", "rev-vdW-DF2": [2.24, 2.24, -7.5, -3.5, -0.7], "r²SCAN+rVV10": [2.48, 2.48, -10.0, -5.6, -2.5], "optB88-vdW": [2.2, 2.2, -7.1, -3.2, -0.4], "RPBE": [1.87, 1.87, -3.6, -0.3, 2.0], "log10_prefactor": 16.2}]}]}, "competing_reactions": {"fastest_steps_of_each_reactant_and_ligand": {"Ir(acac)3*": [{"step": "Ir(acac)3* → Ir(CH3C(O)CHC(CH2)O)(acac)2* + H*", "values": "as above"}, {"step": "Ir(acac)3* → Ir(acac)2* + acac*", "note": "Its top is the highest of several saddles.", "rev-vdW-DF2": [-2.32, -4.4, -1.4, 0.7], "r²SCAN+rVV10": [-2.56, 1.71, -5.0, -1.9, 0.3], "optB88-vdW": [-2.05, 1.65, -4.3, -1.3, 0.8], "RPBE": [-1.36, 1.84, -6.3, -3.0, -0.6], "bonds_at_the_saddle": "Ir–O 2.07 Å", "log10_prefactor": 13.1}, {"step": "Ir(acac)3* → Ir(acac)3(g)", "rev-vdW-DF2": [3.12, 3.12, -10.8, -5.0, -1.0], "r²SCAN+rVV10": [3.92, 3.92, -19.4, -12.1, -7.0], "optB88-vdW": [3.13, 3.13, -11.0, -5.2, -1.1], "RPBE": [-0.43, 0.0, 13.0, 13.1, 13.1], "log10_prefactor": 22.4}], "CH3OH*": [{"step": "CH3OH* → CH3OH(g)", "rev-vdW-DF2": [0.76, 0.76, 8.8, 10.0, 10.9], "r²SCAN+rVV10": [0.93, 0.93, 6.9, 8.5, 9.5], "optB88-vdW": [0.78, 0.78, 8.5, 9.8, 10.7], "RPBE": [0.13, 0.13, 13.0, 13.1, 13.1], "log10_prefactor": 16.7}, {"step": "CH3OH* → CH3O* + H*", "values": "as above"}, {"step": "acac* + CH3OH* → Hacac* + CH3O*", "rev-vdW-DF2": [-0.35, 7.9, 8.5, 8.9], "r²SCAN+rVV10": [-0.42, 0.54, 7.1, 7.8, 8.4], "optB88-vdW": [-0.33, 7.8, 8.4, 8.9], "RPBE": [-0.1, 0.89, 3.4, 4.8, 5.8], "bonds_at_the_saddle": "O–H 1.19 Å, O–H 1.28 Å", "log10_prefactor": 12.6}], "acac*": [{"step": "acac* → CH3C(CH)O* + CH3CO*", "rev-vdW-DF2": [-0.74, 0.41, 9.0, 9.8, 10.3], "r²SCAN+rVV10": [-0.91, 0.4, 9.1, 9.8, 10.4], "optB88-vdW": [-0.71, 0.41, 9.0, 9.7, 10.3], "RPBE": [-0.7, 0.35, 9.7, 10.3, 10.8], "bonds_at_the_saddle": "C–C 1.95 Å", "log10_prefactor": 13.4}, {"step": "acac* → CH3C(O)CHC(CH2)O* + H*", "rev-vdW-DF2": [-0.56, 0.52, 7.8, 8.6, 9.1], "r²SCAN+rVV10": [-0.78, 0.38, 9.3, 9.8, 10.2], "optB88-vdW": [-0.48, 0.62, 6.8, 7.7, 8.4], "RPBE": [-0.16, 0.88, 4.0, 5.4, 6.4], "bonds_at_the_saddle": "C–H 1.34 Å", "log10_prefactor": 13.1}, {"step": "acac* + CH3OH* → Hacac* + CH3O*", "values": "as above"}]}, "the_precursor_alone": {"about": "One dose and purge of the precursor on the clean face at 400 °C, in rev-vdW-DF2's simulation.", "gases_given_off_less_taken_up_per_nm2": {"H2(g)": 5.7, "CO(g)": 2.4, "H2O(g)": 0.9, "Ir(acac)3(g)": -0.62, "CO2(g)": 0.23}, "left_on_each_nm2": {"C*": 6.7}, "one_of_its_routes": "Ir(acac)3(g) → Ir(s) + 4 CO(g) + 17/2 H2(g) + 2 H2O(g) + 11 C*", "steps": [{"step": "Ir(acac)3(g) → Ir(acac)3*", "values": "as above"}, {"step": "Ir(acac)3* → Ir(CH3C(O)CHC(CH2)O)(acac)2* + H*", "values": "as above"}, {"step": "Ir(CH3C(O)CHC(CH2)O)(acac)2* → Ir(acac)2* + CH3C(O)CHC(CH2)O*", "values": "as above"}, {"step": "Ir(acac)2* → Ir(acac)* + acac*", "values": "as above"}, {"step": "Ir(acac)* → Ir(CH3C(O)CHC(CH2)O)* + H*", "rev-vdW-DF2": [-0.5, 0.59, 7.9, 8.8, 9.4], "r²SCAN+rVV10": [-0.65, 8.1, 9.0, 9.5], "optB88-vdW": [-0.48, 0.68, 7.0, 8.0, 8.7], "RPBE": [-0.4, 0.7, 6.7, 7.8, 8.6], "bonds_at_the_saddle": "C–H 1.44 Å", "log10_prefactor": 14.0}, {"step": "Ir(CH3C(O)CHC(CH2)O)* → Ir* + CH3C(O)CHC(CH2)O*", "rev-vdW-DF2": [0.03, 0.71, 5.3, 6.6, 7.5], "r²SCAN+rVV10": [0.0, 0.73, 5.0, 6.3, 7.3], "optB88-vdW": [0.08, 0.69, 5.4, 6.7, 7.6], "RPBE": [0.24, 0.73, 5.0, 6.3, 7.3], "bonds_at_the_saddle": "Ir–O 3.24 Å", "log10_prefactor": 12.8}, {"step": "CH3C(O)CHC(CH2)O* → CH2C(O)CHC(CH2)O* + H*", "times": "2", "rev-vdW-DF2": [-0.48, 0.58, 8.0, 8.9, 9.6], "r²SCAN+rVV10": [-0.62, 0.52, 8.6, 9.4, 10.0], "optB88-vdW": [-0.43, 0.65, 7.3, 8.4, 9.1], "RPBE": [-0.36, 0.66, 7.2, 8.2, 9.0], "bonds_at_the_saddle": "C–H 1.30 Å", "log10_prefactor": 14.1}, {"step": "CH2C(O)CHC(CH2)O* → CH2C(O)CHC(CH)O* + H*", "times": "2", "rev-vdW-DF2": [-0.07, 0.61, 7.9, 8.8, 9.5], "r²SCAN+rVV10": [-0.11, 0.63, 7.7, 8.7, 9.4], "optB88-vdW": [0.02, 0.7, 6.9, 8.0, 8.8], "RPBE": [-0.08, 0.6, 8.0, 8.9, 9.5], "bonds_at_the_saddle": "C–H 1.48 Å", "log10_prefactor": 14.2}, {"step": "acac* → CH3C(CH)O* + CH3CO*", "values": "as above"}, {"step": "CH2C(O)CHC(CH)O* → CHC(O)CHC(CH)O* + H*", "times": "2", "rev-vdW-DF2": [-0.12, 0.56, 8.4, 9.2, 9.8], "r²SCAN+rVV10": [-0.15, 0.59, 8.1, 9.0, 9.6], "optB88-vdW": [-0.04, 0.66, 7.4, 8.4, 9.1], "RPBE": [-0.14, 0.55, 8.6, 9.4, 9.9], "bonds_at_the_saddle": "C–H 1.48 Å", "log10_prefactor": 14.2}, {"step": "CHC(O)CHC(CH)O* → CHC(O)CC(CH)O* + H*", "times": "2", "note": "Its lowest proposed path had no saddle. Any further barrier is the height of a pose on that path over the lowest one.", "rev-vdW-DF2": [-0.39, 9.4, 10.3, 10.9], "r²SCAN+rVV10": [-0.35, 0.65, 8.4, 9.5, 10.3], "optB88-vdW": [-0.41, 0.55, 9.5, 10.4, 11.0], "RPBE": [-0.75, 0.19, 13.0, 13.1, 13.1], "log10_prefactor": 15.2}, {"step": "CHC(O)CC(CH)O* → CHC(O)CCO* + CH*", "times": "2", "rev-vdW-DF2": [-0.16, 0.84, 5.0, 6.5, 7.6], "r²SCAN+rVV10": [-0.24, 0.83, 5.1, 6.6, 7.6], "optB88-vdW": [-0.07, 0.82, 5.2, 6.7, 7.7], "RPBE": [-0.16, 0.84, 4.9, 6.5, 7.5], "bonds_at_the_saddle": "C–C 2.19 Å", "log10_prefactor": 13.9}, {"step": "CHC(O)CCO* → CHC(C)O* + CO*", "times": "2", "rev-vdW-DF2": [-0.79, 0.41, 9.1, 9.9, 10.4], "r²SCAN+rVV10": [-0.94, 0.37, 9.5, 10.2, 10.7], "optB88-vdW": [-0.84, 0.41, 9.2, 9.9, 10.4], "RPBE": [-0.95, 0.41, 9.1, 9.8, 10.4], "bonds_at_the_saddle": "C–C 1.88 Å", "log10_prefactor": 13.5}, {"step": "CH3C(CH)O* → CH3CCH* + O*", "rev-vdW-DF2": [-0.37, 0.93, 3.8, 5.5, 6.6], "r²SCAN+rVV10": [-0.31, 1.01, 2.9, 4.7, 6.0], "optB88-vdW": [-0.35, 0.95, 3.6, 5.3, 6.4], "RPBE": [-0.37, 0.98, 3.3, 5.0, 6.2], "bonds_at_the_saddle": "C–O 1.92 Å", "log10_prefactor": 13.6}, {"step": "CHC(C)O* → CCO* + CH*", "times": "2", "rev-vdW-DF2": [-1.02, 0.78, 5.9, 7.3, 8.3], "r²SCAN+rVV10": [-1.13, 0.82, 5.5, 7.0, 8.0], "optB88-vdW": [-0.9, 0.75, 6.2, 7.6, 8.5], "RPBE": [-0.99, 0.79, 5.8, 7.2, 8.2], "bonds_at_the_saddle": "C–C 2.17 Å", "log10_prefactor": 14.2}, {"step": "CH3CCH* → CH2CCH* + H*", "rev-vdW-DF2": [-0.16, 0.63, 7.1, 8.1, 8.8], "r²SCAN+rVV10": [-0.28, 7.8, 8.7, 9.3], "optB88-vdW": [-0.09, 0.72, 6.2, 7.4, 8.2], "RPBE": [0.02, 0.78, 5.5, 6.8, 7.7], "bonds_at_the_saddle": "C–H 1.45 Å", "log10_prefactor": 13.7}, {"step": "CH2CCH* → CHCCH* + H*", "rev-vdW-DF2": [0.34, 1.22, 1.9, 3.9, 5.3], "r²SCAN+rVV10": [0.24, 1.21, 2.0, 4.0, 5.4], "optB88-vdW": [0.42, 1.32, 0.8, 3.0, 4.5], "RPBE": [0.43, 1.31, 1.0, 3.1, 4.7], "bonds_at_the_saddle": "C–H 1.34 Å", "log10_prefactor": 14.6}, {"step": "CH3CO* → CH3C* + O*", "rev-vdW-DF2": [-0.1, 0.56, 7.4, 8.4, 9.1], "r²SCAN+rVV10": [-0.14, 0.6, 7.0, 8.0, 8.8], "optB88-vdW": [-0.07, 0.53, 7.7, 8.7, 9.4], "RPBE": [-0.12, 0.56, 7.5, 8.5, 9.2], "bonds_at_the_saddle": "C–O 1.99 Å", "log10_prefactor": 13.3}, {"step": "CHCCH* → CHC* + CH*", "rev-vdW-DF2": [-0.79, 0.97, 3.1, 4.8, 6.1], "r²SCAN+rVV10": [-0.91, 1.0, 2.8, 4.5, 5.8], "optB88-vdW": [-0.72, 1.04, 2.4, 4.2, 5.5], "RPBE": [-0.77, 1.0, 2.7, 4.5, 5.8], "bonds_at_the_saddle": "C–C 1.75 Å", "log10_prefactor": 13.3}, {"step": "CCO* → CO* + C*", "times": "2", "rev-vdW-DF2": [-0.96, 0.61, 6.7, 7.8, 8.5], "r²SCAN+rVV10": [-1.12, 0.61, 6.7, 7.8, 8.5], "optB88-vdW": [-0.95, 0.65, 6.3, 7.4, 8.2], "RPBE": [-1.0, 0.6, 6.8, 7.8, 8.5], "bonds_at_the_saddle": "C–C 1.79 Å", "log10_prefactor": 13.1}, {"step": "CH3C* → CH2C* + H*", "rev-vdW-DF2": [0.09, 0.8, 4.9, 6.2, 7.1], "r²SCAN+rVV10": [0.0, 0.78, 5.2, 6.5, 7.3], "optB88-vdW": [0.16, 0.87, 4.2, 5.6, 6.7], "RPBE": [0.24, 0.92, 3.7, 5.2, 6.2], "bonds_at_the_saddle": "C–H 1.53 Å", "log10_prefactor": 13.3}, {"step": "CH2C* → CHC* + H*", "rev-vdW-DF2": [-0.34, 0.41, 9.7, 10.2, 10.6], "r²SCAN+rVV10": [-0.43, 0.37, 10.1, 10.6, 10.9], "optB88-vdW": [-0.3, 0.44, 9.3, 9.9, 10.4], "RPBE": [-0.23, 0.5, 8.7, 9.5, 10.0], "bonds_at_the_saddle": "C–H 1.44 Å", "log10_prefactor": 13.8}, {"step": "CHC* → CH* + C*", "times": "2", "rev-vdW-DF2": [-0.58, 1.35, -0.8, 1.6, 3.3], "r²SCAN+rVV10": [-0.71, 1.35, -0.9, 1.6, 3.3], "optB88-vdW": [1.4, -1.4, 1.1, 2.9], "RPBE": [-0.56, 1.35, -0.8, 1.6, 3.3], "bonds_at_the_saddle": "C–C 1.95 Å", "log10_prefactor": 13.5}, {"step": "CO* → CO(g)", "times": "4", "values": "as above"}, {"step": "CH* → C* + H*", "times": "7", "rev-vdW-DF2": [0.09, 1.03, 3.5, 5.2, 6.5], "r²SCAN+rVV10": [0.01, 1.06, 3.3, 5.0, 6.3], "optB88-vdW": [0.13, 1.09, 2.9, 4.8, 6.1], "RPBE": [0.14, 1.08, 3.0, 4.8, 6.1], "bonds_at_the_saddle": "C–H 1.46 Å", "log10_prefactor": 14.3}, {"step": "2 H* → H2*, with no saddle by assumption", "times": "17/2", "note": "Many starts of H2* fell apart as they relaxed on the learned potential PET-MAD, so the simulation lets it split and rejoin with no saddle, beside any path that has one. DFT didn't test that.", "reaction_energy_eV": {"rev-vdW-DF2": 1.24, "r²SCAN+rVV10": 1.51, "optB88-vdW": 1.13, "RPBE": 1.04}}, {"step": "H2* → H2(g)", "times": "17/2", "rev-vdW-DF2": [0.05, 0.05, 11.7, 11.6, 11.6], "r²SCAN+rVV10": [0.07, 0.07, 11.5, 11.5, 11.4], "optB88-vdW": [0.06, 0.06, 11.5, 11.5, 11.5], "RPBE": [-0.03, 0.0, 12.6, 12.3, 12.2], "log10_prefactor": 12.1}, {"step": "Ir* → Ir(s)", "values": "as above"}, {"step": "H* + O* → OH*", "times": "4", "rev-vdW-DF2": [-0.02, 0.82, 5.0, 6.5, 7.5], "r²SCAN+rVV10": [-0.02, 0.93, 3.8, 5.5, 6.7], "optB88-vdW": [-0.04, 0.86, 4.6, 6.1, 7.2], "RPBE": [-0.07, 0.84, 4.8, 6.2, 7.3], "bonds_at_the_saddle": "O–H 1.40 Å", "log10_prefactor": 13.6}, {"step": "2 OH* → H2O* + O*", "times": "2", "rev-vdW-DF2": [9.8, 10.8, 11.4], "r²SCAN+rVV10": [0.59, 0.59, 8.5, 9.7, 10.6], "optB88-vdW": [9.8, 10.8, 11.3], "RPBE": [0.35, 0.35, 10.9, 11.2, 11.5], "bonds_at_the_saddle": "O–H 1.22 Å, H–O 1.22 Å", "log10_prefactor": 14.9}, {"step": "H2O* → H2O(g)", "times": "2", "rev-vdW-DF2": [0.56, 0.56, 9.5, 10.3, 10.9], "r²SCAN+rVV10": [0.72, 0.72, 7.8, 9.0, 9.7], "optB88-vdW": [0.56, 0.56, 9.5, 10.3, 10.9], "RPBE": [0.14, 0.14, 13.0, 13.1, 13.1], "log10_prefactor": 15.3}]}, "by_thermodynamics": {"about": "Each reactant's most favourable overall reaction by itself or with the film, whatever its rate, among the calculated solids and this network's gases, by rev-vdW-DF2's free energy at 300 °C.", "Ir(acac)3": {"reaction": "Ir(acac)3(g) → Ir(s) + 27/4 C(s) + 3 CO2(g) + 21/4 CH4(g)", "electronic energy, and free energy at 200, 300 and 400 °C with each gas at 1 bar, in eV": {"rev-vdW-DF2": [-4.68, -9.81, -10.78, -11.72], "r²SCAN+rVV10": [-4.52, -9.65, -10.61, -11.55], "optB88-vdW": [-4.56, -9.69, -10.65, -11.59], "RPBE": [-5.51, -10.64, -11.61, -12.55]}, "agreement": "The functionals agree on the sign at 300 °C, where they differ by up to 1.00 eV, or 9% of its mean size."}, "CH3OH": {"reaction": "CH3OH(g) → 1/4 CO2(g) + 3/4 CH4(g) + 1/2 H2O(g)", "electronic energy, and free energy at 200, 300 and 400 °C with each gas at 1 bar, in eV": {"rev-vdW-DF2": [-0.68, -0.99, -1.04, -1.09], "r²SCAN+rVV10": [-0.7, -1.01, -1.06, -1.11], "optB88-vdW": [-0.68, -0.99, -1.04, -1.1], "RPBE": [-0.78, -1.09, -1.15, -1.2]}, "agreement": "The functionals agree on the sign at 300 °C, where they differ by up to 0.11 eV, or 10% of its mean size."}}, "decomposition_in_the_gas": {"method": "Single points in Gaussian bases in our DFT code, on PBE0-D3(BJ) structures, for the single steps that a search with the learned potential OrbMol-v2 found likeliest. Saddles have transition-state theory's rates, and bonds that break without one a ceiling, from rejoining at every collision. The rates are for 10 Pa of the vapour in 100 Pa of N2, and are forward ones alone, so less is lost where the products rejoin. Surfaces, chains and routes of several steps aren't counted, and can be far faster. Against 5 measured rates of silanes' and aluminium alkyls' eliminations at high pressure, the rates were off by a mean factor of 18.1 in ωB97M-V, 19.8 in PBE0-D3(BJ) and 86.0 in r²SCAN-D4. As free-energy barriers, in ωB97M-V, 8 differences between them of over 0.2 eV (0.68 on average) were 29% off, and 100% had the right sign. So ωB97M-V missed our pass mark (tenfold, with differences under 50% off and 85% right in sign). No transition metal's rate was checked, nor the slowing at low pressure. These rates aren't in the simulation.", "Ir(acac)3": {"fastest_at_400_°C": "Ir(acac)3 → Ir(acac)2 + acac", "log10 of a ceiling on the calculated channels' forward rate per second at 200, 300 and 400 °C": {"ωB97M-V": [-12.3, -6.2, -2.0], "PBE0-D3(BJ)": [-11.5, -5.6, -1.4], "r²SCAN-D4": [-12.6, -6.5, -2.2], "ωB97M(2)": [-14.3, -7.9, -3.4]}}, "CH3OH": {"fastest_at_400_°C": "CH3OH → CH3 + OH", "log10 of a ceiling on the calculated channels' forward rate per second at 200, 300 and 400 °C": {"ωB97M-V": [-27.2, -20.1, -15.0], "PBE0-D3(BJ)": [-26.3, -19.3, -14.4], "r²SCAN-D4": [-24.5, -17.9, -13.2], "ωB97M(2)": [-27.5, -20.3, -15.2], "CCSD(T)": [-26.8, -19.7, -14.8]}}}}, "simulated_growth": {"about": "Simulated every 25 °C. Growth is the metal's atoms a nm² in the last cycle, and counts from 0.15. It's unlimited, as in chemical vapour deposition, if it's over 30 or if a dose of the precursor by itself still deposits over a quarter as much after 200 to 1,900 s of it, on the shared steps, which lack any traps or routes that this cycle's add. That deposit may then still be changing, by tenfold or more. What one reactant deposits otherwise is named at about that share, and etching is a net loss of the metal. Such rates assume an endless supply of gas. Self-limited growth needn't be saturated, since the cycle may clear the residues that stop a reactant by itself. A window is where growth is self-limited, the metal's share of the deposit is within 9 at.% of the film's, the precursor doesn't go on depositing with its residues, and no foreign solid is named. One is named only if it's favoured at the end of every dose (in unlimited growth, of the precursor's), among the elements and the incomplete set of compounds, nearly all binary, that were calculated. The face also has to hold over one atom a nm² of each of its foreign elements, even if only in whole ligands, so a solid may be favoured within a window too. Of several, the one that gains most for each of its atoms is named, though another may be more stable. All four functionals put every checked deposition from a halide, a carbonyl or RuO4 too far uphill, by about half of its enthalpy's mean size, so a lack of growth, or etching, may be false even where they agree.", "doubt": "The precursor's carbon has no sink in the model's main runs, so any that stays shuts the face, and limits the growth by assumption. A lack of deposition by the precursor alone, or a window's upper end, is therefore no sign that it's stable. In the other limit, if its carbon can also become graphite with no barrier, which may be too easy, the precursor alone first goes on depositing at 250 °C in rev-vdW-DF2. Only bare C atoms and chains become graphite, so any other fragments can jam the face, and delay that by over 100 K. Near or below the simulated amounts of C*, DFT's layers rebuild the face or react, so their saturation is unsure, and a real face may go on reacting.", "rev-vdW-DF2": {"outcomes": {"50 to 650 °C": "no growth of Ir, with solid C favoured"}, "°C": [100, 150, 200, 250, 300, 350, 400], "Ir in a cycle": [0, 0, 0, 0, 0, 0, 0], "Ir from the precursor alone, with no sink for its carbon": [0, 0, 0, 0, 0, 0, 0], "Ir from the precursor alone, if its residues can form solids, and its carbon graphite, with no barrier": [0, 0.019, 0.036, 0.3, 3.0, 23, 130], "C left in broken ligands by its first dose": [10, 10, 8.9, 7.7, 6.7, 6.7, 6.7], "at_400_°C_where_the_cycles_give_no_growth": {"left_on_each_nm2": {"C*": 6.8}}}, "r²SCAN+rVV10": {"outcomes": {"50 to 650 °C": "no growth of Ir, with solid C favoured"}, "°C": [100, 150, 200, 250, 300, 350, 400], "Ir in a cycle": [0, 0, 0, 0, 0, 0, 0], "Ir from the precursor alone, with no sink for its carbon": [0, 0, 0, 0, 0, 0, 0], "Ir from the precursor alone, if its residues can form solids, and its carbon graphite, with no barrier": [0, 0.007, 0.0057, 0.055, 0.98, 8.8, 57], "C left in broken ligands by its first dose": [8.5, 9.4, 9.3, 8.4, 7.3, 6.8, 6.8], "at_400_°C_where_the_cycles_give_no_growth": {"left_on_each_nm2": {"C*": 6.7, "CHC*": 0.093}}}, "optB88-vdW": {"outcomes": {"50 to 650 °C": "no growth of Ir, with solid C favoured"}, "°C": [100, 150, 200, 250, 300, 350, 400], "Ir in a cycle": [0, 0, 0, 0, 0, 0, 0], "Ir from the precursor alone, with no sink for its carbon": [0, 0, 0, 0, 0, 0, 0], "Ir from the precursor alone, if its residues can form solids, and its carbon graphite, with no barrier": [0, 0, 0.034, 0.55, 8.8, 110, 880], "C left in broken ligands by its first dose": [11, 11, 9.3, 7.7, 7.0, 6.8, 6.7], "at_400_°C_where_the_cycles_give_no_growth": {"left_on_each_nm2": {"C*": 6.8}}}, "RPBE": {"outcomes": {"50 to 650 °C": "no growth of Ir"}, "°C": [100, 150, 200, 250, 300, 350, 400], "Ir in a cycle": [0, 0, 0, 0, 0, 0, 0], "Ir from the precursor alone, with no sink for its carbon": [0, 0, 0, 0, 0, 0, 0], "Ir from the precursor alone, if its residues can form solids, and its carbon graphite, with no barrier": [0, 0, 0, 0, 0, 0, 0], "C left in broken ligands by its first dose": [0, 0, 0, 0, 0, 0, 0], "at_400_°C_where_the_cycles_give_no_growth": {"left_on_each_nm2": {}}}, "rev-vdW-DF2, if every adsorbate crowds every other": {"50 to 650 °C": "no growth of Ir, with solid C favoured"}}, "one_simulated_cycle": {"about": "Cycle 100 of rev-vdW-DF2's simulation at 400 °C, on each nm². Only the largest amounts are given.", "doses": [{"dose": "Ir(acac)3", "gases_given_off_less_taken_up": {}, "left_after_its_purge": {"C*": 6.8}}, {"dose": "CH3OH", "gases_given_off_less_taken_up": {"H2(g)": 3.2, "CH3OH(g)": -2.2, "HCHO(g)": 1.2, "CO(g)": 1.0}, "left_after_its_purge": {"C*": 6.8}}]}, "simulated_window_up_to_400_°C": {"rev-vdW-DF2": "none", "r²SCAN+rVV10": "none", "optB88-vdW": "none", "RPBE": "none", "agreement": "No functional has one.", "rev-vdW-DF2, if every adsorbate crowds every other": "none", "rev-vdW-DF2, if the steps whose tops weren't found have no barrier": "none"}}